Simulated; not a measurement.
{"formula": "ThFe2Al10", "space_group": "Cmcm", "property": "surface energy and work function", "of": {"face": "(0 0 1)", "terminations": ["ThAl4, with Al at 1.35 Å beneath it as cut", "Al, with Al at 0.44 Å and Fe2Al2 at 0.89 Å beneath it as cut"]}, "method": {"name": "r²SCAN on a slab", "program": "dft", "known_error": "In our r²SCAN tests on four faces of Fe and Ni, work functions were 0.25 to 1.0 eV too low, and Fe's mean surface energy matched measurement; other magnets' are untested."}, "notes": ["The slab was started in the crystal's magnetic order, and no other was tried at the face.", "The surface stress is rough: in our test on one face of a metal, it went from 0.8 to 1.9 N/m with the mesh and the thickness.", "The moments are sizes, for each element's outermost atoms, however deep those lie. Each is within a sphere whose radius is about 0.4 of its atom's shortest bond, so a change in that bond at the face changes the value by that alone.", "The cut breaks 28.6 Al–Al (2.67 to 3.01 Å), 11.0 Th–Al (3.14 to 3.29 Å), 8.8 Fe–Al (2.53 to 2.72 Å) and 4.4 Th–Fe (3.41 Å) bonds per nm², for the two new faces together.", "The slab's two sides differ, so its energy and stress are their means, and any pair of numbers is in the order of the terminations.", "The slab is bare and stoichiometric. A learned potential (PET-OMat) chose its cut and starting positions, from which r²SCAN relaxed it, with its middle held. A reconstruction may have been missed, and no other thickness was tried.", "The values leave out spin–orbit coupling.", "The remaining notes are on the crystal's structure and ground state.", "r²SCAN can give a metal moments that are too large, or that the real one lacks, and can choose the wrong order."], "structure": {"cell": {"a": 8.911, "b": 10.208, "c": 8.983}, "sites": [["Th", "4c", 0, 0.125, 0.25], ["Fe", "8d", 0.25, 0.25, 0], ["Al", "8e", 0.2283, 0, 0], ["Al", "8f", 0, 0.162, 0.5996], ["Al", "8f", 0, 0.3771, 0.0506], ["Al", "8g", 0.1484, 0.6291, 0.25], ["Al", "8g", 0.2303, 0.3628, 0.25]], "relaxed_in": "r²SCAN", "starting_structure": "a calculated one from the Materials Project", "slab": {"atoms": 52, "thickness_A": 18.0, "surface_cell": {"a": 6.78, "b": 6.78, "gamma": 97.8}}}, "values": {"mean_surface_energy_J_per_m2": 1.33, "work_function_eV": [3.91, 4.22], "mean_tensile_surface_stress_averaged_over_directions_N_per_m": 1.5, "outer_atoms_move_out_from_slab_middle_A": [{"Th": -0.03, "Al": {"least": -0.09, "greatest": 0.13}}, {"Al": -0.04}], "moment_within_spheres_of_topmost_atoms_μB": [{"Fe": 1.45}, {"Fe": 2.02}], "their_moment_within_spheres_in_the_crystal_μB": [{"Fe": 1.03}, {"Fe": 1.03}]}, "ground_state": {"method": "r²SCAN", "program": "dft", "energy_above_hull_meV_per_atom": 0, "magnetic_order": "antiferromagnetic"}, "run_times": {"this_property": ["The learned potential PET-OMat, first guess at the structure, which DFT may not use (26 atoms): 8 s on 4 vCPUs (AMD EPYC).", "The learned potential PET-OMat, screening and relaxations of candidate slabs, 5 runs: from 33 s (at most 96 atoms, 1 face) to 2.0 min (at most 96 atoms, 8 faces) on 16 vCPUs, summing to 5.6 min.", "r²SCAN relaxation in a fixed cell, 5 runs (52 atoms, spin-polarised, cell with vacuum): from 3.5 min (36 k-points, 5 steps) to 11 min (24 k-points, 5 steps) on 16 vCPUs, summing to 27 min.", "r²SCAN single point, 8 runs (spin-polarised): from 2.0 min (26 atoms, 8×8×8 k-mesh) to 4.5 min (52 atoms, 40 k-points, cell with vacuum) on 16 vCPUs, summing to 26 min.", "Together these used 16 vCPU-hours.", "These runs were for 5 cuts of its faces together."]}}